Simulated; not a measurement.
{"formula": "Cs4B2O5", "space_group": "Cm", "property": "refractive index and optical absorption", "method": {"name": "r²SCAN by independent particles, moved to HSE06's gap, without excitons, local fields, phonons or spin–orbit coupling", "program": "dft", "known_error": "In our tests on 54 crystals with direct gaps over 1.2 eV, it missed the refractive index measured below the gap by 3% on average, while Abbe numbers were about a quarter too high, and absorption near the edge was often only half the measured."}, "notes": ["The remaining notes are on the crystal's structure and ground state.", "The gap in r²SCAN is typically 20 to 30% too narrow, by our tests."], "structure": {"cell": {"a": 10.319, "b": 6.304, "c": 7.663, "beta": 104.12}, "sites": [["Cs", "2a", 0, 0, 0], ["Cs", "2a", 0.1827, 0, 0.5201], ["Cs", "2a", 0.4272, 0, 0.276], ["Cs", "2a", 0.6212, 0, 0.7825], ["B", "2a", 0.722, 0, 0.2393], ["B", "2a", 0.867, 0, 0.5621], ["O", "2a", 0.7376, 0, 0.4337], ["O", "4b", 0.2105, 0.308, 0.1561], ["O", "4b", 0.4219, 0.3091, 0.6212]], "relaxed_in": "r²SCAN", "starting_structure": "a calculated one from the Alexandria database"}, "values": {"refractive_index_at_long_wavelengths": 1.65, "electronic_permittivity": 2.73, "refractive_index_at_589_nm": 1.67, "refractive_index_at_589_nm_by_polarisation": {"at 13° from a": 1.66, "at 27° from c": 1.67, "along b": 1.69}, "birefringence_at_long_wavelengths": 0.03, "birefringence_at_589_nm": 0.033, "abbe_number": 46, "onset_of_direct_absorption_at_1_per_μm_eV": 4.8, "onset_above_band_gap_eV": 0.76, "onset_of_direct_absorption_at_10_per_μm_eV": 5.93, "direct_absorption_at_589_nm_per_μm": 0, "efficiency_of_an_ideal_solar_cell_0.5_μm_thick_by_direct_absorption_percent": 0.0}, "ground_state": {"method": "r²SCAN", "program": "dft", "energy_above_hull_meV_per_atom": 23, "magnetic_order": "none"}, "notes_on_the_results": {"notes": ["Every transition is moved up by 0.97 eV, which makes the least direct gap 4.08 eV, as in HSE06. The band gap in HSE06 is 4.04 eV, and without phonons nothing is absorbed between the two.", "The transition across r²SCAN's least direct gap, at Γ, is weak: its Kane energy 2|p|²/m is 0.04 eV, as a mean over polarisations. No transition at that point up to 3.0 eV higher has a mean Kane energy of 1 eV.", "Direct absorption that is under 1 per μm, but can still matter in a thick piece, begins at the least direct gap of 4.08 eV.", "Some polarisation reaches 1 per μm at 4.50 eV, and at 5.38 eV all of them do, a spread of 0.88 eV. The first polarisation lies along b and the last along b, 0° apart. In between, the strongest absorption falls back to 1.1 per μm, at 4.74 eV.", "Up to 11 eV, the mean ε₂, smoothed by 0.1 eV, has a peak of 2.0 at 8.4 eV.", "The onsets share the error of HSE06's gap. In our tests on crystals other than halides to which it gave 4 to 6 eV, HSE06 missed 14 measured band gaps by 0.4 eV on average, nearly always too narrow, and 28 edges of absorption by as much, either way."]}, "run_times": {"this_property": ["HSE06 single point with band energies (11 atoms, 3×3×3 k-mesh, bands at 7 k-points): 18 s on 16 vCPUs (Intel Xeon).", "r²SCAN single point with independent-particle optics (11 atoms, 75 k-points, 82 bands, k·p interpolation between the k-points): 69 s on 4 vCPUs (Intel Xeon).", "r²SCAN single point with independent-particle optics (11 atoms, 75 k-points, 1 k-point for the optics, 22 empty bands): 22 s on 4 vCPUs (Intel Xeon).", "Together these used 11 vCPU-minutes."]}}